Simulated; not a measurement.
{"material": "amorphous In₆₀Sn₁₄W₁₄Ga₁₂ oxide", "family": "amorphous oxide semiconductors", "design": {"base": "In", "second": "Ga", "second_percent": 12, "third": "W", "third_percent": 14, "fourth": "Sn", "fourth_percent": 14}, "nominal_atomic_percent": {"Ga": 4.32, "In": 21.58, "O": 64.03, "Sn": 5.04, "W": 5.04}, "method": "One cell of this glass, which learned potentials quenched from the melt and DFT then relaxed. One cell's values scatter about the glass's. Springs kept the hot anions from pairing. So fast a quench leaves more disorder than a real glass has, and the composition may really crystallise or unmix. VASP then calculated the cells in r²SCAN+rVV10 at one k-point, without spin. A cell counts as relaxed if no force is over 0.15 eV/Å. A learned potential proposes how the ions follow a strain or a field, and directions in which it slides are pinned. That can leave one cell's modulus a fifth too high. The moduli are Voigt's averages, an upper bound. Neighbours are counted within 1.32 times the cation's usual distance to its three nearest anions, and their means are over the cations. The mean bond length averages each kind of bond's median. The formation energy is from the elements' crystals and molecules, whose runs had their own cutoff and k-meshes, with no correction. The electrons' responses are plain r²SCAN's. ε∞ is from our DFT code, by perturbation theory on a 3×3×3 mesh, with the cells as VASP had relaxed them. The ions' part of κ is VASP's, with Born charges from a finite field at one k-point. The spectrum is VASP's, of independent electrons on a 3×3×3 mesh, with the empty bands raised by HSE06's shift. Tauc's line is fitted where α is 30,000 to 200,000 per cm, and no gap is given where it ends well below the cells' lowest transitions. The index is at 633 nm, from our DFT code's ε∞, with that spectrum's dispersion.", "check_against_measurements": {"summary": "Against measurements on dense films and bulk glasses of oxides and oxynitrides, this method's mean error, and its root-mean-square error in a change, were: density 1% low and 5% (45 cases); Young's modulus 18% low and 21% (29 cases); index 1% high and 3% (34 cases); dielectric constant κ 3% low and 37% (76 cases); Tauc gap 13% low and 23% (31 cases, and 1 with no value). Over amorphous materials of all sorts, they were 1% high and 2% for 50 bond lengths, and 1% high and 13% for 53 coordination numbers. No formation energy or thermal conductivity was compared. Those cases had ε∞ from VASP's finite field at one k-point, so the index and κ with our DFT code's ε∞ haven't been compared with measurements.", "properties": {"density": {"bar": "met", "least_change_taken_as_resolved": "12%"}, "Young's modulus": {"bar": "missed, with an error in a change of 21% (23% among films), against a bar of 11% and 64% for predicting no change", "least_change_taken_as_resolved": "26%"}, "refractive index": {"bar": "missed, with an error in a change of 4.1% among films, against a bar of 3.5% and 19% for predicting no change", "least_change_taken_as_resolved": "7%"}, "dielectric constant κ": {"bar": "missed, with an error in a change of 37% (45% among films), against a bar of 15% and 90% for predicting no change", "least_change_taken_as_resolved": "57%"}, "mean bond length": {"bar": "missed, with an error in a change of 2.7% among films, against a bar of 2% and 22% for predicting no change", "least_change_taken_as_resolved": "4%"}, "mean coordination number": {"bar": "missed, with an error in a change of 13% (15% among films), against a bar of 10% and 69% for predicting no change", "least_change_taken_as_resolved": "17%"}}}, "atoms_in_the_cell": {"Ga": 4, "In": 22, "O": 64, "Sn": 5, "W": 5}, "density_g_per_cm3": 6.711, "youngs_modulus_gpa": 106.269, "mean_coordination": 5.444, "mean_bond_length_angstrom": 2.075, "formation_energy_ev_per_atom": -1.89, "static_dielectric_constant": 14.158, "refractive_index": 2.097, "tauc_gap_ev": 3.119, "bulk_modulus_gpa": 98.003, "shear_modulus_gpa": 40.275, "electronic_dielectric_constant": 4.195, "hse06_gap_between_levels_at_gamma_ev": 2.968, "failures": [], "structure_from_the_learned_potential": {"cubic_cell_side_angstrom": 11.0, "positions_angstrom": {"Ga": [[1.92, 0.604, 2.409], [7.241, 7.026, 2.188], [9.564, 2.533, 8.398], [5.678, 9.759, 6.142]], "In": [[4.132, 2.473, 10.824], [3.264, 10.657, 8.711], [4.747, 0.689, 3.655], [2.409, 10.437, 5.661], [7.522, 9.259, 10.516], [6.377, 1.044, 8.854], [4.097, 7.973, 3.524], [5.493, 4.148, 2.818], [1.864, 8.497, 1.324], [10.064, 9.816, 1.188], [0.708, 1.97, 6.461], [6.523, 4.196, 8.044], [10.299, 6.974, 10.374], [5.432, 7.061, 9.803], [3.924, 2.858, 6.783], [9.91, 2.399, 2.944], [8.314, 7.449, 7.442], [10.947, 10.103, 8.79], [7.46, 9.738, 3.158], [10.945, 5.533, 6.965], [10.265, 5.913, 2.402], [7.699, 4.331, 0.133]], "O": [[6.466, 8.117, 6.161], [3.795, 7.732, 8.459], [2.093, 1.322, 9.597], [5.29, 1.927, 5.458], [8.132, 8.567, 1.422], [2.121, 3.397, 10.918], [0.655, 1.885, 1.643], [9.298, 5.618, 0.569], [4.78, 4.782, 7.011], [8.696, 2.786, 1.282], [6.616, 10.809, 4.776], [2.817, 9.42, 10.636], [5.193, 10.615, 7.679], [9.508, 4.329, 3.673], [0.824, 10.151, 2.256], [7.564, 3.475, 5.729], [1.307, 6.155, 10.718], [3.465, 4.201, 3.891], [0.968, 8.067, 9.198], [0.959, 5.66, 4.993], [6.197, 2.695, 0.263], [1.818, 5.74, 7.904], [9.648, 9.06, 10.156], [0.062, 0.242, 10.697], [10.909, 7.757, 1.386], [1.138, 4.769, 2.466], [7.043, 8.146, 8.889], [3.65, 6.001, 10.298], [3.456, 9.551, 2.372], [2.672, 1.175, 6.92], [5.576, 8.639, 0.16], [6.643, 5.405, 9.684], [4.105, 3.989, 1.336], [5.006, 2.66, 8.627], [6.126, 8.119, 3.174], [8.765, 1.468, 4.462], [2.098, 3.616, 6.084], [2.996, 6.876, 2.013], [10.46, 0.992, 7.925], [6.545, 5.493, 1.531], [7.546, 0.318, 10.441], [3.433, 0.999, 1.382], [4.227, 9.781, 4.972], [8.602, 6.735, 3.384], [5.929, 10.892, 1.942], [1.01, 8.59, 5.026], [6.276, 5.405, 4.308], [7.542, 1.073, 6.983], [9.811, 9.14, 7.063], [8.739, 0.183, 2.118], [7.891, 2.902, 8.974], [7.235, 5.75, 6.751], [3.728, 6.92, 5.187], [9.309, 9.277, 4.147], [4.688, 0.446, 10.129], [1.7, 9.881, 7.58], [9.535, 6.597, 5.844], [2.689, 0.845, 4.05], [10.584, 2.942, 9.965], [0.619, 2.702, 4.26], [9.74, 6.292, 8.524], [6.36, 2.211, 3.151], [10.378, 3.523, 7.053], [0.154, 0.128, 5.347]], "Sn": [[7.28, 1.358, 1.261], [4.385, 10.193, 0.701], [5.412, 6.337, 5.917], [8.261, 5.343, 4.869], [2.579, 5.181, 0.976]], "W": [[1.73, 4.214, 4.31], [2.336, 6.885, 9.142], [10.523, 9.452, 5.402], [7.231, 1.74, 5.361], [0.844, 1.961, 10.738]]}}, "structure_relaxed_by_dft": {"cubic_cell_side_angstrom": 10.974, "positions_angstrom": {"Ga": [[1.912, 0.575, 2.395], [7.178, 7.005, 2.157], [9.539, 2.527, 8.389], [5.7, 9.752, 6.121]], "In": [[4.111, 2.463, 10.771], [3.261, 10.642, 8.67], [4.749, 0.692, 3.674], [2.417, 10.417, 5.636], [7.492, 9.249, 10.482], [6.372, 1.047, 8.841], [4.053, 7.968, 3.538], [5.478, 4.127, 2.817], [1.841, 8.445, 1.31], [10.023, 9.791, 1.184], [0.685, 1.96, 6.419], [6.522, 4.181, 8.001], [10.264, 6.955, 10.346], [5.434, 7.027, 9.784], [3.898, 2.858, 6.784], [9.909, 2.408, 2.944], [8.306, 7.46, 7.421], [10.922, 10.07, 8.752], [7.436, 9.695, 3.149], [10.926, 5.528, 6.944], [10.224, 5.901, 2.402], [7.689, 4.298, 0.115]], "O": [[6.482, 8.107, 6.123], [3.824, 7.682, 8.41], [2.118, 1.323, 9.562], [5.279, 1.928, 5.465], [8.1, 8.539, 1.403], [2.094, 3.419, 10.861], [0.655, 1.871, 1.638], [9.284, 5.58, 0.561], [4.767, 4.773, 6.996], [8.672, 2.79, 1.305], [6.649, 10.796, 4.775], [2.819, 9.329, 10.584], [5.189, 10.591, 7.658], [9.495, 4.328, 3.696], [0.799, 10.105, 2.255], [7.545, 3.487, 5.754], [1.319, 6.199, 10.72], [3.476, 4.214, 3.909], [0.943, 8.057, 9.148], [0.964, 5.677, 4.991], [6.164, 2.685, 0.3], [1.818, 5.723, 7.913], [9.608, 9.038, 10.122], [0.085, 0.22, 10.658], [10.854, 7.732, 1.394], [1.133, 4.747, 2.466], [7.012, 8.138, 8.856], [3.648, 5.989, 10.288], [3.41, 9.531, 2.357], [2.662, 1.172, 6.898], [5.565, 8.6, 0.18], [6.639, 5.38, 9.647], [4.067, 3.936, 1.36], [4.984, 2.659, 8.63], [6.078, 8.101, 3.166], [8.782, 1.494, 4.479], [2.075, 3.617, 6.086], [2.981, 6.841, 2.045], [10.434, 0.987, 7.903], [6.502, 5.461, 1.497], [7.546, 0.332, 10.43], [3.378, 0.981, 1.309], [4.248, 9.791, 4.939], [8.543, 6.712, 3.361], [5.893, 10.874, 1.952], [1.068, 8.564, 4.974], [6.242, 5.395, 4.304], [7.532, 1.079, 6.987], [9.792, 9.126, 7.024], [8.713, 0.179, 2.13], [7.864, 2.9, 8.985], [7.227, 5.759, 6.743], [3.704, 6.954, 5.232], [9.305, 9.232, 4.094], [4.699, 0.419, 10.098], [1.701, 9.848, 7.539], [9.527, 6.621, 5.811], [2.693, 0.856, 4.03], [10.542, 2.918, 9.967], [0.63, 2.69, 4.26], [9.714, 6.275, 8.494], [6.391, 2.204, 3.195], [10.336, 3.524, 7.037], [0.155, 0.106, 5.315]], "Sn": [[7.265, 1.355, 1.279], [4.366, 10.15, 0.69], [5.392, 6.34, 5.918], [8.233, 5.354, 4.865], [2.578, 5.165, 0.974]], "W": [[1.732, 4.226, 4.304], [2.34, 6.899, 9.126], [10.523, 9.388, 5.353], [7.229, 1.749, 5.351], [0.858, 1.946, 10.715]]}}, "run_times": ["r²SCAN response to a field in our DFT code, 4 runs (100 atoms): 29 to 33 s each on one H100."]}